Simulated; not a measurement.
{"formula": "RaBrF", "space_group": "P4/nmm", "property": "spin–orbit splittings at the band edges", "method": {"name": "r²SCAN with spin–orbit coupling", "program": "dft", "known_error": "In our tests on 11 semiconductors with no atom heavier than tellurium, r²SCAN's split-off energies were typically 5% under the measured ones (in Carrier and Wei, arXiv:cond-mat/0403409), while its gaps are usually too narrow, and its spin splittings have had only one test against measurement (Sakano et al., arXiv:1205.3005)."}, "notes": ["The bands, and so the gap, were made self-consistent with spin–orbit coupling, with no atom moved.", "The crystal has an inversion, which with time reversal keeps every level twofold, so no band's spins are split.", "The remaining notes are on the crystal's structure and ground state.", "Nearly all the compounds of Ra from which the hull is built are copies of like elements' compounds, so a missing competing phase is likelier than usual.", "The gap of a halide in r²SCAN+rVV10 is typically 25 to 35% too narrow, by our tests.", "With spin–orbit coupling a gap in r²SCAN+rVV10 is usually too narrow, so it needn't be nearer the real one than the gap without."], "values": {"r²SCAN_gap_without_the_coupling_eV": 5.63, "r²SCAN_gap_with_the_coupling_eV": 5.42, "valence_top_at": "Γ", "conduction_bottom_at": "Γ", "valence_split_off_energy_eV": 0.64, "valence_spin_splitting_meV": 0, "valence_spin_splitting_coefficient_α_eV_Å": 0, "conduction_spin_splitting_meV": 0, "conduction_spin_splitting_coefficient_α_eV_Å": 0}, "structure": {"origin_choice": 2, "cell": {"a": 4.645, "c": 7.5}, "sites": [["Ra", "2c", 0.25, 0.25, 0.1925], ["Br", "2c", 0.25, 0.25, 0.6537], ["F", "2a", 0.75, 0.25, 0]], "relaxed_in": "r²SCAN+rVV10", "starting_structure": "a guess, made by putting other elements into another crystal's structure, with its cell estimated from like compounds, by learned potentials and a fit to DFT's volumes"}, "ground_state": {"method": "r²SCAN+rVV10", "program": "dft", "energy_above_hull_meV_per_atom": 0, "magnetic_order": "none"}, "notes_on_the_results": {"notes": ["Without the coupling, the valence edge at Γ has three levels within 4.0 meV. With it, the second pair of levels there lies 1.4 meV lower than the first, and the third 638 meV lower. That fits one threefold level which the crystal field has split, with a split-off energy of 638 meV, though the levels' orbitals weren't examined.", "Without the coupling, the conduction edge isn't a threefold level that lies clear of the other bands, so it gets no split-off energy."]}, "run_times": {"this_property": ["r²SCAN single point, 2 runs (6 atoms): 8 s (75 k-points) and 17 s (256 k-points) on 4 vCPUs (Intel Xeon).", "r²SCAN single point with band energies, 2 runs (6 atoms, 75 k-points): 9 s (bands at 3 k-points) and 17 s (bands at 63 k-points) on 4 vCPUs (Intel Xeon).", "r²SCAN+SOC single point with band energies (6 atoms, 75 k-points, with a search for the band edges over many further k-points): 28 s on 16 vCPUs (Intel Xeon).", "Together these used 11 vCPU-minutes."]}}